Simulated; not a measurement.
{"formula": "KCrP2Se5S2", "space_group": "C2", "property": "band gap", "method": {"name": "HSE06, without phonons or spin–orbit coupling", "program": "dft", "known_error": "In our tests on 44 magnetic insulators of 3d metals, HSE06 missed the measured gap, mostly an edge of absorption, by 0.7 eV on average, and was usually too wide."}, "notes": ["Whether the gap is direct is judged in the zone of the magnetic cell, which is twice as large as the crystal's primitive cell and folds its bands.", "HSE06 can open a false gap in a magnetic chalcogenide, pnictide or intermetallic compound of V, Cr, Fe, Co or Ni that is really a metal, or make a real gap far too wide: in one of our tests three times the measured one.", "Excitations within a partly filled d shell can absorb light far below this gap.", "The remaining notes are on the crystal's structure and ground state.", "r²SCAN+rVV10 can choose the wrong magnetic order, or give one to a crystal that really has none."], "values": {"band_gap_eV": 2.53, "gap_type": "indirect", "least_direct_gap_eV": 2.6}, "structure": {"cell": {"a": 8.901, "b": 10.067, "c": 6.464, "beta": 94.41}, "sites": [["K", "2a", 0, 0, 0], ["Cr", "2b", 0, 0.3636, 0.5], ["P", "4c", 0.2035, 0.7138, 0.5795], ["Se", "2b", 0, 0.85, 0.5], ["Se", "4c", 0.1427, 0.5323, 0.7347], ["Se", "4c", 0.166, 0.3426, 0.2011], ["S", "4c", 0.1694, 0.1983, 0.6656]], "relaxed_in": "r²SCAN+rVV10", "starting_structure": "a calculated one from the Open Quantum Materials Database"}, "ground_state": {"method": "r²SCAN+rVV10", "program": "dft", "energy_above_hull_meV_per_atom": 8, "band_gap_eV": 1.83, "magnetic_order": "antiferromagnetic"}, "run_times": {"this_property": ["HSE06 single point with band energies (22 atoms, 12 k-points, bands at 9 k-points, spin-polarised): 89 s on 16 vCPUs (Intel Xeon)."]}}